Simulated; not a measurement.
{"film": "amorphous Ga–Zn oxide (Ga:Zn = 1:2)", "defect": "an added H₂ molecule", "series": "H₂ molecules in amorphous Ga–Zn oxide (Ga:Zn = 1:2), from site to site", "method": "Plane-wave PAW DFT in our DFT code, at the one k-point (¼, ¼, ¼) and at the film's own fixed lattice. r²SCAN found the structures, with the middle of a smooth cutoff at 330 eV in the searches and then at 540 eV. HSE06, DD-PBE0 and HISS are single points at those structures, at 510 eV. DD-PBE0 has 1/ε∞ = 0.302 of exact exchange, by the film's calculated ε∞, and HISS is a double range-separated hybrid. An even number of electrons was relaxed without spin, and then tested for a lower magnetic state in r²SCAN, but in the hybrids only at saddles with a narrow gap. \"HSE06, relaxed\" is no single point, but has each structure converged again in HSE06. At each charge DFT relaxed starting structures about the site, and for a full shell that stayed there a learned potential proposed more. The lowest form at the site was taken, which needn't be the lowest in the cell. Where hops were searched, it then settled, step by step, into any lower minimum that it reaches with its electrons kept, either over less than 0.2 eV or, if that minimum is no hop away, by a way no higher than its lowest hop. Values are for the settled form unless they say otherwise. Only intact H₂ was searched, and a split pair may lie lower. Its turning is treated as a harmonic vibration, which is crude in a wide void. A formation energy has the Fermi level at the conduction edge, counts O from ½O₂ and H from ½H₂ at rest, and has Kumagai and Oba's correction for a charge's images. A level (q/q′) is the Fermi level at which those charges tie. Levels are counted from the same method's conduction edge in the perfect cell, with its atoms at rest, so a negative one is in the gap and a positive one in the band. That edge is at Γ, from a 2×2×2 mesh. Electrons that spread over more than a quarter of the atoms are the band's, and give no value. Atoms' shares and charges, lengths and harmonic wavenumbers are r²SCAN's. A free energy adds the ideal gas and three modes for each atom that comes or goes, and no other change in the film's vibrations or edges. To see whether the glass itself had relaxed, each full shell's form was undone, with any missing O put back in the best of up to 25 holes. A form one hop away wasn't, and may include such a gain. It's the end of one of the lowest few hops, and others may end lower. In, Ga and Zn count as bonded to O within 2.65, 2.35 and 2.5 Å, and to H within 2.45, 2.2 and 2.25. A bond to O is broken or made if it passes that by 0.15 Å on both sides. Coordinates are in Å from the O, the vacant site, the H or the middle of two H.", "film's_making": "The film is modelled by 7 cubic, periodic and stoichiometric cells of 156 atoms, with no surface and no hydrogen of their own. A learned potential cooled each from a melt, at 30 K/ps from 1,900 to 700 K, at no pressure. Most compositions were cooled more slowly, but those like this one then tend to crystallise. 1 more of this film's cells was dropped for beginning to crystallise. r²SCAN relaxed the cells to zero pressure, though a cube keeps a shear stress of about 1 GPa, and aged them: it put a vacancy (neutral, and +2) or a proton at each O, or a hydride beside each metal atom, relaxed, undid that and relaxed again, and kept any form that was over 0.04 eV lower with no O–O or metal–metal bond. A wider search can still find lower ones. A sputtered or ALD film isn't made so, and its structure may differ.", "known_errors": "At 34 sites r²SCAN's search was repeated with twice the effort and another seed. Of their 60 forms, 49 kept their energy within 0.05 eV. Seven came out lower, by up to 0.4 eV (about 30% of r²SCAN's gap), and four higher, by up to 0.75. Forms in five compositions were relaxed again in cells eight times as large, in r²SCAN at the lower cutoff and with no new search. Some bare vacancies then gave their electrons to the band, and fell by 0.4 to 1.5 eV (30% of r²SCAN's gap or more), so the small cell can hold forms that a film wouldn't. They were all three neutral ones whose filled level lay within 0.3 eV of the conduction edge, three of 13 from there to 0.7, and seven of nine at +1 within 0.6, but none of 13 deeper forms. With electrons kept at the defect, 39 levels moved by 0.05 eV (root mean square; 4% of that gap), and 81 formation energies by 0.06, but 20 others, in which more than five atoms move over 0.5 Å, by 0.18 (15%). At the same structures, 16 r²SCAN levels differed in VASP by 0.04 eV, and 40 formation energies by 0.07 (root mean squares; 3 and 5% of the gap). From each method's conduction edge, 29 levels lay on average 0.57 eV higher in r²SCAN than in the RPA with G₀W₀'s edge, and 0.40 higher in HSE06 (19 and 14% of G₀W₀'s gap). DD-PBE0's and HISS's differed from the RPA's by 2 and 5% of it (root mean squares), though their gaps are 17% wider.", "lab_check": "We found no measured energy of H₂ in such a film, so that is unchecked. In crystalline ZnO, r²SCAN's harmonic H–H stretch was 1.4% under the one that measured lines imply.", "cell": {"atoms": "Ga24 Zn48 O84", "side_Å": 12.61, "film's_density_g/cm³": 5.14}, "site": "cell 3, site 99, an O that was chosen beside its cell's widest void, but its defect then led to a lower form of the cell, in which it needn't be a typical one", "cell's_gap_eV": {"r²SCAN": 1.33, "HSE06": 2.55, "DD-PBE0": 3.77, "HISS": 3.44, "HSE06, relaxed": 2.57}, "charges": [{"charge": "0", "starting_structures": "33, of which 10 went to another place or bonding", "hydrogen_is": "H₂", "hydrogen": [{"nearest_O_Å": 2.717, "other_H_Å": 0.749, "Bader_charge_e": -0.03}, {"nearest_O_Å": 2.478, "other_H_Å": 0.749, "Bader_charge_e": 0.02}], "from_the_chosen_site_Å": 2.82, "film's_change": {"furthest_move": "Zn by 0.04 Å"}, "atoms_within_3.5_Å_xyz": "H 0.18 -0.32 -0.07; H -0.18 0.32 0.07; O -0.94 2.65 0.42; Zn 1.77 1.82 -1.36; O 1.18 0.20 -2.65; Zn 2.05 0.82 1.92; O 0.44 -2.95 0.55; O -2.54 0.33 1.76; O 2.17 2.23 0.44; Ga 0.83 -2.17 2.14; Zn -1.44 1.88 2.11; Zn 0.43 -1.60 -2.75; O -0.68 -1.45 2.85; O 2.27 -1.08 2.09; O 0.41 1.50 2.91; O -1.66 -1.64 -2.53", "H's_wavenumbers_cm⁻¹": [4296, 422, 381, 309, 249, 177], "formation_energy_eV": {"r²SCAN": -0.07, "HSE06": 0.04, "DD-PBE0": 0.03, "HISS": 0.01, "HSE06, relaxed": 0.04}, "a_lower_form_one_hop_away": {"hop": "from H₂ to one H on metal and a hydroxyl", "barrier_in_r²SCAN_eV": 0.51, "formation_energy_eV": {"r²SCAN": -0.28, "HSE06": -0.22, "DD-PBE0": -0.23, "HISS": -0.25, "HSE06, relaxed": -0.23}}, "to_add_for_a_free_energy_eV": {"for its H, against 0.05 bar of H₂": {"100 °C": 0.53, "250 °C": 0.72, "400 °C": 0.91}}}], "notes": ["Adding this defect and undoing it lowered the cell by 0.26 eV in r²SCAN, so the search began again from the lower cell, in which the chosen O may have moved, and all values are counted from that."], "note_on_the_runs": "A run of rough relaxations has up to four, with the time of all and the steps of the longest.", "run_times": ["rough r²SCAN relaxations of a search, in our DFT code, 12 runs (156 to 158 atoms): 56 to 2,363 s each on 4 vCPUs (AMD EPYC, AMD EPYC 9755, Intel Xeon).", "relaxations with a learned potential, and not DFT, 2 runs (158 atoms): 4 to 6 s each on one shared H100.", "r²SCAN relaxation and single point, in our DFT code, 2 runs (156 atoms): 153 to 244 s each on 8 vCPUs (AMD EPYC, AMD EPYC 9755).", "rough r²SCAN relaxations of a search, in our DFT code, 6 runs (156 to 158 atoms): 75 to 791 s each on 8 vCPUs (AMD EPYC 9755).", "rough r²SCAN relaxations of a search, in our DFT code, 5 runs (156 to 158 atoms): 10 to 21 s each on one H100.", "r²SCAN relaxation and single point, in our DFT code (158 atoms): 12 s on one H100.", "single points in HSE06, DD-PBE0, HISS, with the search for lower states, in our DFT code, 2 runs (156 to 158 atoms): 35 to 36 s each on one H100.", "HSE06 relaxation and single point, in our DFT code, 2 runs (156 to 158 atoms): 20 to 21 s each on one H100.", "r²SCAN force constants by finite differences, in our DFT code (158 atoms): 476 s on 8 vCPUs (AMD EPYC 9755).", "the molecule H₂ in each method, in our DFT code (2 atoms): 42 s on one H200.", "single points in r²SCAN, HSE06, DD-PBE0, HISS, with the search for lower states, in our DFT code (156 atoms): 112 s on one H100.", "single points in HSE06, with the search for lower states, in our DFT code (156 atoms): 40 s on one H100."]}